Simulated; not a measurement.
{"formula": "SrZn(SO4)2", "space_group": "R-3", "property": "spin–orbit splittings at the band edges", "method": {"name": "r²SCAN with spin–orbit coupling", "program": "dft", "known_error": "In our tests on 11 semiconductors with no atom heavier than tellurium, r²SCAN's split-off energies were typically 5% under the measured ones (in Carrier and Wei, arXiv:cond-mat/0403409), while its gaps are usually too narrow, and its spin splittings have had only one test against measurement (Sakano et al., arXiv:1205.3005)."}, "notes": ["The bands, and so the gap, were made self-consistent with spin–orbit coupling, with no atom moved.", "The crystal has an inversion, which with time reversal keeps every level twofold, so no band's spins are split.", "Coordinates of k are in the reciprocal axes of the conventional cell.", "The remaining notes are on the crystal's structure and ground state.", "The gap in r²SCAN is typically 20 to 30% too narrow, by our tests."], "structure": {"cell": {"a": 4.786, "c": 21.275}, "sites": [["Sr", "3a", 0, 0, 0], ["Zn", "3b", 0, 0, 0.5], ["S", "6c", 0, 0, 0.2468], ["O", "6c", 0, 0, 0.3166], ["O", "18f", 0.0056, 0.2974, 0.2258]], "relaxed_in": "r²SCAN", "starting_structure": "a calculated one from the Alexandria database"}, "values": {"r²SCAN_gap_without_the_coupling_eV": 6.09, "r²SCAN_gap_with_the_coupling_eV": 6.09, "valence_top_at": "near k = (0.56, −0.44, 0.81)", "conduction_bottom_at": "Γ", "valence_spin_splitting_meV": 0, "valence_spin_splitting_coefficient_α_eV_Å": 0, "conduction_spin_splitting_meV": 0, "conduction_spin_splitting_coefficient_α_eV_Å": 0}, "ground_state": {"method": "r²SCAN", "program": "dft", "energy_above_hull_meV_per_atom": 24, "magnetic_order": "none"}, "notes_on_the_results": {"notes": ["Without the coupling, neither edge is a threefold level that lies clear of the other bands, so no split-off energy is given."]}, "run_times": {"this_property": ["r²SCAN+SOC single point with band energies (12 atoms, 81 k-points, with a search for the band edges over many further k-points): 15 s on 16 vCPUs (AMD EPYC)."]}}